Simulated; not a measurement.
{"material": "amorphous SiO₂/largely crystalline HfO₂ with an oxide layer of Sn, at 3.6×10¹⁴ cations/cm²", "family": "thinner and thicker dipole layers between amorphous silica and largely crystalline hafnia", "design": {"dopant": "Sn", "codopant": null, "share": 50, "cations": 4}, "added_cations_1e14_per_cm2": {"Sn": 3.63}, "method": "Learned potentials made this structure. NEP89 quenched the two films, and PET-MAD relaxed them, and then, with every mass set to 25 u, melted the middle of the stack at 5000 K, held it at 3200 K for 4.5 ps, cooled it to 1400 K in 9 ps and then to 100 K, and relaxed it. r²SCAN at 500 eV (PAW, Γ point, dipole correction) then relaxed it for up to 12 steps, towards 0.12 eV/Å. Atoms tagged 0 stayed where the potentials put them, and those tagged 2 moved as one body. The undoped stacks' and crystalline oxides' values were calculated beforehand in the DFT code, with the same PAW files. A threshold shift is the vacuum step of a blank, which is the same stack with a layer of HfO₂, less this stack's. The blank's layer has as many cations as this one. What HSE06 adds to the blank is taken from a blank with eight. No cell was tested for whether bonds still join the silica to the hafnia.", "check_against_measurements": "At this dose the method failed its check. With La, Al and Y, mean shifts from the blank were 0.165 V off, where predicting no shift gives 0.166, though the three came out in the measured order. From the stack with no layer, which wasn't the check's zero, they were 0.05 V off. The measured values were interpolated or scaled from other doses, and the other elements and quantities are unchecked at this one. No measured shift was compared for Sn.", "limits": "There is no silicon channel, gate metal or fixed charge, and the layer was put at the interface by hand. The potentials have no explicit long-range electrostatics. PET-MAD's energies favour large dipoles more than r²SCAN's do, so it probably exaggerates differences between layers. The slab's free faces can set its gap. The melt's height is fixed by an assumed volume for each oxide, which the added thickness mostly repeats.", "note": "This is one small glass. Its step scatters from glass to glass by 0.6 to 1.2 V, depending on the layer, so only the mean of many is a prediction. A state's shares are as the DFT code divides it among the atoms, and another division would give other shares.", "zero_of_the_shifts": "The blank only adds HfO₂ to HfO₂, which should shift nothing, yet its vacuum step lies 0.21 ± 0.05 V from that of the stack with no layer, for an unknown cause. So the zero of these shifts is unsure by about that much, and those from the blank were mostly more negative than the measured ones. This layer's mean shift is negative from the blank and positive from the stack with no layer, so the calculation doesn't show which way it moves a threshold.", "threshold_shift_of_all_cells_V": {"mean": -0.082, "standard_error": 0.066, "cells": 118, "mean_from_the_stack_with_no_layer": 0.111}, "r2SCAN": {"vacuum_step_hafnia_less_silica_eV": -1.522, "slab_gap_eV": 2.967, "highest_filled_state_shares": {"O": 0.96, "Si": 0.0, "Hf": 0.04, "Sn": 0.0}, "lowest_empty_state_shares": {"O": 0.55, "Si": 0.02, "Hf": 0.04, "Sn": 0.38}, "threshold_shift_V": 0.012, "largest_force_left_eV_per_angstrom": 0.095, "dopants": {"Sn": {"effective_coordination_number": 4.77, "oxygen_bond_angstrom": 2.016, "share_of_its_oxygens_on_Si": 0.28, "share_of_its_oxygens_on_Hf": 0.67}}, "Si_O_Si_bridges": 44, "oxygens_on_one_Si": 8, "O_O_bonds": 0}, "structure_from_the_learned_potentials": {"cell_angstrom": [10.5, 10.5, 28.0], "elements": "O O O O O O Si O Si Si Si O O O O O Si Si Si O O O O O O Si Si Si O O O Si O O O O Si O O O O Si O O O O Si Si O O Si Si O O Si O O O O O Si Si Si Si O O O Si O O O Si O O Hf O O Hf O Hf O O O Hf O Hf O O O O Hf O Hf Hf Hf Hf O O O O O O Hf O O O Hf O Hf O O O O Hf O O Hf Hf O O O Hf O O Hf O Hf O O O Hf Hf O O O Hf Hf O O O O Hf O O Sn O O Sn Sn O Sn O O O O O", "tags": "101110011011010001010010011000100001011110010000100011110011111001010101211122122221221112212111211211222111121122221212211221122111221221112221111111111111", "positions_angstrom": [[7.966, 2.378, 10.31], [5.072, 6.774, 6.598], [4.482, 6.869, 10.094], [8.118, 4.424, 11.944], [0.309, 8.384, 12.146], [7.881, 7.636, 6.261], [1.552, 8.604, 6.604], [6.562, 8.146, 10.911], [3.246, 5.763, 9.829], [4.148, 9.952, 6.436], [7.056, 9.646, 11.139], [3.947, 7.359, 14.165], [2.979, 3.093, 6.505], [10.045, 1.422, 15.122], [3.766, 5.393, 8.328], [9.77, 1.144, 8.693], [4.413, 2.364, 6.737], [3.767, 1.812, 14.173], [8.202, 1.289, 9.097], [3.466, 4.438, 10.77], [1.189, 4.68, 8.087], [5.832, 3.13, 6.429], [5.091, 5.186, 15.27], [2.469, 7.542, 7.468], [9.342, 5.638, 5.54], [9.253, 8.192, 12.554], [4.049, 10.387, 11.758], [9.357, 4.074, 5.987], [6.7, 7.83, 8.453], [0.802, 9.751, 7.467], [1.642, 6.243, 9.852], [0.252, 5.694, 8.948], [4.373, 0.968, 5.889], [9.897, 6.681, 7.948], [2.63, 5.498, 6.005], [7.022, 5.781, 10.017], [3.447, 0.871, 8.89], [5.683, 10.267, 11.755], [0.723, 9.931, 10.104], [5.777, 3.164, 11.541], [8.799, 6.889, 11.722], [7.42, 2.819, 6.709], [1.883, 1.278, 8.707], [4.846, 5.383, 12.638], [0.444, 3.66, 5.899], [4.423, 2.023, 8.325], [1.805, 4.212, 6.63], [0.62, 0.262, 8.706], [3.763, 0.504, 13.207], [3.784, 10.035, 8.029], [9.432, 7.019, 6.408], [6.34, 7.835, 6.875], [3.755, 0.812, 10.464], [9.674, 5.13, 9.984], [6.085, 7.107, 9.814], [9.095, 7.887, 14.153], [8.34, 2.939, 5.301], [7.462, 1.465, 7.642], [3.71, 3.083, 13.144], [2.856, 9.244, 11.622], [4.43, 3.973, 12.008], [8.397, 5.602, 10.874], [5.068, 6.186, 14.003], [3.541, 6.37, 7.053], [8.438, 3.956, 7.385], [7.576, 10.432, 9.8], [2.795, 9.296, 5.731], [7.379, 3.003, 11.712], [5.598, 9.187, 6.311], [8.324, 9.487, 12.16], [0.24, 7.899, 5.864], [1.237, 9.608, 11.617], [7.826, 3.282, 20.681], [1.198, 5.209, 18.516], [2.422, 6.872, 18.627], [8.885, 4.971, 18.9], [7.826, 10.283, 20.682], [3.988, 1.528, 21.178], [3.723, 6.913, 16.955], [1.322, 6.777, 22.274], [7.87, 1.53, 22.638], [10.354, 6.779, 20.88], [10.353, 3.279, 20.882], [7.492, 3.275, 18.537], [2.617, 5.028, 22.65], [1.323, 3.277, 22.274], [9.031, 8.446, 19.034], [3.788, 8.512, 19.039], [4.996, 1.756, 15.199], [7.87, 5.029, 22.637], [6.577, 3.276, 22.268], [1.328, 5.46, 15.161], [9.24, 5.028, 21.166], [2.152, 3.341, 18.563], [7.937, 6.657, 15.15], [7.542, 10.294, 18.586], [0.176, 1.527, 22.694], [0.538, 3.309, 17.075], [8.891, 4.79, 15.196], [5.43, 1.526, 22.699], [9.176, 6.867, 16.926], [2.382, 1.679, 15.017], [1.323, 10.276, 22.274], [0.176, 5.028, 22.696], [2.576, 6.781, 20.692], [3.675, 5.132, 19.025], [0.134, 5.249, 16.727], [6.387, 5.192, 18.53], [4.798, 4.856, 17.214], [10.352, 10.277, 20.883], [3.733, 10.159, 17.054], [3.72, 1.521, 18.952], [5.101, 10.277, 20.886], [6.576, 6.776, 22.267], [2.617, 1.531, 22.651], [5.429, 8.526, 22.699], [5.122, 8.567, 17.417], [9.24, 1.528, 21.166], [1.219, 8.67, 18.898], [2.575, 3.282, 20.691], [7.827, 6.781, 20.681], [7.716, 6.723, 18.54], [1.3, 8.791, 14.812], [2.618, 8.53, 22.648], [3.989, 8.527, 21.177], [6.208, 10.23, 16.999], [10.304, 8.664, 17.463], [5.43, 5.027, 22.699], [7.869, 8.529, 22.636], [8.962, 1.583, 19.029], [2.391, 10.37, 18.554], [10.157, 1.478, 17.35], [0.175, 8.526, 22.696], [5.101, 3.277, 20.886], [6.479, 8.479, 18.886], [6.577, 10.276, 22.268], [9.24, 8.527, 21.166], [6.439, 1.48, 18.822], [6.64, 7.196, 16.678], [5.97, 3.226, 17.172], [5.101, 6.776, 20.885], [3.988, 5.027, 21.178], [2.575, 10.283, 20.692], [3.425, 3.382, 17.088], [2.322, 7.166, 15.224], [8.424, 2.608, 16.761], [6.527, 6.852, 13.848], [4.961, 1.444, 17.199], [1.15, 0.238, 14.602], [8.974, 10.198, 17.156], [8.641, 2.816, 14.793], [1.176, 1.528, 18.782], [0.934, 0.342, 12.633], [7.76, 2.25, 13.138], [1.163, 7.166, 16.958], [0.965, 10.37, 16.882]]}, "structure_after_r2SCAN": {"cell_angstrom": [10.5, 10.5, 28.0], "elements": "O O O O O O Si O Si Si Si O O O O O Si Si Si O O O O O O Si Si Si O O O Si O O O O Si O O O O Si O O O O Si Si O O Si Si O O Si O O O O O Si Si Si Si O O O Si O O O Si O O Hf O O Hf O Hf O O O Hf O Hf O O O O Hf O Hf Hf Hf Hf O O O O O O Hf O O O Hf O Hf O O O O Hf O O Hf Hf O O O Hf O O Hf O Hf O O O Hf Hf O O O Hf Hf O O O O Hf O O Sn O O Sn Sn O Sn O O O O O", "tags": "101110011011010001010010011000100001011110010000100011110011111001010101211122122221221112212111211211222111121122221212211221122111221221112221111111111111", "positions_angstrom": [[8.003, 2.43, 10.255], [5.072, 6.774, 6.598], [4.454, 6.985, 10.024], [8.113, 4.473, 11.918], [0.33, 8.482, 12.176], [7.881, 7.636, 6.261], [1.552, 8.604, 6.604], [6.52, 8.218, 10.901], [3.231, 5.867, 9.796], [4.148, 9.952, 6.436], [7.025, 9.704, 11.156], [3.697, 7.168, 13.743], [2.979, 3.093, 6.505], [10.061, 1.868, 14.914], [3.766, 5.393, 8.328], [9.77, 1.144, 8.693], [4.413, 2.364, 6.737], [3.786, 2.142, 14.09], [8.202, 1.289, 9.097], [3.484, 4.619, 10.799], [1.189, 4.68, 8.087], [5.832, 3.13, 6.429], [5.597, 5.651, 15.059], [2.469, 7.542, 7.468], [9.342, 5.638, 5.54], [9.259, 8.277, 12.523], [4.06, 10.515, 11.798], [9.357, 4.074, 5.987], [6.7, 7.83, 8.453], [0.802, 9.751, 7.467], [1.622, 6.298, 9.814], [0.252, 5.694, 8.948], [4.373, 0.968, 5.889], [9.897, 6.681, 7.948], [2.63, 5.498, 6.005], [7.017, 5.842, 10.024], [3.447, 0.871, 8.89], [5.682, 10.332, 11.83], [0.755, 9.92, 10.089], [5.771, 3.21, 11.375], [8.823, 6.965, 11.679], [7.42, 2.819, 6.709], [1.883, 1.278, 8.707], [5.278, 5.51, 12.446], [0.444, 3.66, 5.899], [4.423, 2.023, 8.325], [1.805, 4.212, 6.63], [0.62, 0.262, 8.706], [3.76, 0.809, 13.156], [3.784, 10.035, 8.029], [9.432, 7.019, 6.408], [6.34, 7.835, 6.875], [3.782, 0.839, 10.446], [9.67, 5.147, 9.985], [6.073, 7.162, 9.815], [9.052, 8.005, 14.104], [8.34, 2.939, 5.301], [7.462, 1.465, 7.642], [3.788, 3.432, 13.11], [2.86, 9.376, 11.736], [4.565, 4.166, 11.915], [8.403, 5.665, 10.861], [5.154, 6.497, 13.713], [3.541, 6.37, 7.053], [8.438, 3.956, 7.385], [7.516, 10.48, 9.801], [2.795, 9.296, 5.731], [7.366, 3.058, 11.618], [5.598, 9.187, 6.311], [8.346, 9.565, 12.094], [0.24, 7.899, 5.864], [1.241, 9.712, 11.63], [7.83, 3.758, 20.433], [1.17, 5.651, 18.332], [2.38, 7.304, 18.377], [8.897, 5.419, 18.618], [7.829, 10.76, 20.434], [3.991, 2.005, 20.93], [3.657, 7.356, 16.631], [1.326, 7.254, 22.025], [7.873, 2.007, 22.39], [10.358, 7.256, 20.631], [10.357, 3.756, 20.633], [7.467, 3.716, 18.327], [2.62, 5.504, 22.401], [1.326, 3.754, 22.026], [9.017, 8.911, 18.788], [3.758, 8.942, 18.797], [5.038, 2.129, 15.08], [7.873, 5.506, 22.388], [6.58, 3.753, 22.02], [1.08, 5.816, 14.947], [9.243, 5.505, 20.918], [2.153, 3.816, 18.276], [7.659, 6.916, 15.009], [7.563, 10.721, 18.355], [0.18, 2.004, 22.446], [0.475, 3.751, 16.896], [8.725, 5.115, 15.045], [5.434, 2.003, 22.451], [9.026, 7.299, 16.703], [2.389, 2.05, 14.901], [1.326, 10.753, 22.026], [0.179, 5.505, 22.447], [2.58, 7.258, 20.444], [3.701, 5.646, 18.782], [-0.025, 5.668, 16.587], [6.394, 5.616, 18.357], [4.832, 5.374, 16.984], [10.356, 10.754, 20.634], [3.728, 10.616, 16.855], [3.693, 2.058, 18.654], [5.104, 10.754, 20.638], [6.58, 7.253, 22.019], [2.621, 2.007, 22.402], [5.433, 9.003, 22.451], [5.09, 9.019, 17.227], [9.243, 2.005, 20.918], [1.194, 9.117, 18.619], [2.578, 3.759, 20.443], [7.831, 7.258, 20.433], [7.666, 7.185, 18.337], [1.473, 9.179, 14.65], [2.621, 9.006, 22.4], [3.993, 9.004, 20.928], [6.22, 10.639, 16.786], [10.256, 9.073, 17.192], [5.433, 5.504, 22.451], [7.872, 9.006, 22.388], [8.963, 2.027, 18.801], [2.352, 10.815, 18.31], [10.142, 1.916, 17.122], [0.179, 9.003, 22.448], [5.104, 3.754, 20.638], [6.452, 8.953, 18.702], [6.58, 10.753, 22.02], [9.244, 9.004, 20.918], [6.439, 1.898, 18.63], [6.491, 7.6, 16.57], [5.866, 3.668, 17.054], [5.105, 7.253, 20.636], [3.991, 5.504, 20.93], [2.578, 10.76, 20.444], [3.322, 4.106, 16.742], [2.212, 7.414, 14.968], [8.327, 2.94, 16.56], [6.375, 7.556, 13.648], [5.015, 1.829, 17.044], [1.155, 0.617, 14.463], [8.961, 10.628, 16.903], [8.554, 3.152, 14.6], [1.18, 1.966, 18.523], [0.889, 0.537, 12.51], [7.675, 2.316, 13.061], [1.067, 7.533, 16.738], [0.938, 10.79, 16.624]]}, "run_times": ["melt and quench of 2 cells with the learned potential PET-MAD, 64 runs (156 atoms): 2,024 to 5,084 s each on 4 vCPUs (AMD EPYC, Intel Xeon).", "r²SCAN relaxation, 128 runs (156 atoms): 91 to 918 s each on 16 vCPUs (AMD EPYC, Intel Xeon).", "HSE06 single point, 4 runs (156 atoms): 401 to 711 s each on 16 vCPUs (AMD EPYC, Intel Xeon)."]}